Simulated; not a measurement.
{"formula": "CsLiSO4", "space_group": "Pnma", "property": "relaxed structure and ground state", "method": {"name": "r²SCAN+D4", "program": "dft", "in_general": "The crystal is relaxed with density functional theory in a plane-wave PAW code, using r²SCAN+D4, with spin. That is r²SCAN, a meta-GGA functional, with the D4 correction for dispersion forces. DFT starts from a learned potential's guess (PET-MAD or PET-OMat) where that lies near the starting structure, and from the starting structure too where the guess goes far. A few collinear magnetic orders are tried wherever a moment survives, and the relaxation keeps the starting symmetry unless such an order lowers it. All this is at 0 K, for perfectly ordered crystals, without zero-point energy, spin–orbit coupling or a Hubbard U. D4 adds an attraction between pairs of atoms, whose strength goes by their elements, their numbers of neighbours and their estimated charges, and a term for triples. For many elements the pairs' strength can change abruptly with the number of neighbours, which put steps of up to 40 meV per atom in the energies of their measured crystals as we scaled the cells. Such steps turned up with Be, Na, Mg, K, Ca, Cr, Mn, Fe, Co, Ni, Rb, Sr, Tc, Ru, Pd, In, Sn, Cs, Ba, Eu, Re, Os, Tl and Pb, though seldom with some of them. Smaller ones, of up to about 7 meV per atom, also turned up with some of the other elements, most often Mo and W."}, "notes": ["The dispersion term of r²SCAN+D4 can change abruptly with an atom's number of neighbours. As we scaled measured crystals' cells, this put steps of up to 5 meV per atom in the energies of some with Cs. We didn't check this crystal or its elements' references for such a step. One could make its cell and energy wrong."], "structure": {"cell": {"a": 8.577, "b": 5.437, "c": 9.543}, "sites": [["Cs", "4c", 0.0031, 0.25, 0.2197], ["Li", "4c", 0.319, 0.25, 0.9174], ["S", "4c", 0.2102, 0.25, 0.5793], ["O", "4c", 0.0388, 0.25, 0.5759], ["O", "4c", 0.265, 0.25, 0.726], ["O", "8d", 0.2288, 0.5284, 0.0072]], "relaxed_in": "r²SCAN+D4", "starting_structure": "a measured one from the Crystallography Open Database", "before_relaxation": {"space_group": "Pnma", "cell": {"a": 8.82, "b": 5.456, "c": 9.456}, "sites": [["Cs", "4c", 0.0015, 0.25, 0.2157], ["Li", "4c", 0.331, 0.25, 0.916], ["S", "4c", 0.204, 0.25, 0.5831], ["O", "4c", 0.0412, 0.25, 0.594], ["O", "4c", 0.2632, 0.25, 0.726], ["O", "8d", 0.2391, 0.5325, 0.0101]]}}, "values": {"volume_Å3_per_atom": 15.89, "density_g_per_cm3": 3.52, "formation_energy_eV_per_atom": -2.088, "band_gap_eV": 6.19, "least_direct_gap_eV": 6.19, "magnetic_order": "none"}, "measured": ["Measured at an unlisted temperature: a = 8.820 Å, b = 5.456 Å and c = 9.456 Å (Doklady Akademii Nauk SSSR 247, 1384, 1979; COD 1530212). The relaxed volume is 2.2% smaller. In the measured cell, the relaxed fractional coordinates put every atom within 0.18 Å of its measured place."], "notes_on_the_results": {"notes": ["Relaxed CsLiSO₄: space group Pnma, 28 atoms in the primitive cell, 15.89 Å³ per atom, 3.52 g/cm³", "Neighbours: Cs has 11 O at 3.18 to 3.60 Å [4 more O at 3.78 to 3.82 Å]. Li has 4 O (1 at 1.88, 1 at 1.89 and 2 at 1.90 Å) [LiO₄ tetrahedron, angles 105 to 113°]. S has 4 O (1 at 1.47 and 3 at 1.48 Å). O1 has 1 S at 1.47 Å, 1 Li at 1.89 Å and 3 Cs (2 at 3.36 and 1 at 3.41 Å). O2 has 1 S at 1.48 Å, 1 Li at 1.88 Å and 4 Cs (2 at 3.37 and 2 at 3.60 Å). O3 has 1 S at 1.48 Å, 1 Li at 1.90 Å and 2 Cs at 3.18 and 3.19 Å. The shortest Cs–Li distance is 3.64 Å and Cs–S 3.80 Å.", "DFT ends in this structure both from the starting structure and from a learned potential's guess.", "Formation energy: −2.088 eV per atom, from bcc Cs (space group Im-3m), bcc Li (space group Im-3m), orthorhombic S₈ (space group Fddd) and O₂ molecules.", "Magnetism: no moments survive from a start with parallel spins.", "Band gap (r²SCAN+D4): 6.19 eV, direct, at Γ."]}, "run_times": {"this_calculation": ["The learned potential PET-MAD, first guess at the structure, which DFT may not use (28 atoms): 19 s on 4 vCPUs (Intel Xeon).", "r²SCAN+D4 single point, 2 runs (28 atoms, 24 k-points, spin-polarised): 81 to 85 s each on 4 vCPUs (Intel Xeon).", "r²SCAN+D4 single point (28 atoms, 90 k-points): 19 s on 16 vCPUs (Intel Xeon).", "r²SCAN+D4 relaxation, 2 runs (28 atoms): 14 s (24 k-points, 5 steps) and 56 s (16 k-points, 8 steps) on 16 vCPUs.", "r²SCAN+D4 single point with band energies (28 atoms, 24 k-points, bands at 35 k-points): 9 s on 16 vCPUs (AMD EPYC).", "r²SCAN+D4 single point with band energies (28 atoms, 24 k-points, bands at 4 k-points): 10 s on 4 vCPUs (AMD EPYC).", "Together these used 39 vCPU-minutes."]}}